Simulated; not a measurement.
{"formula": "Ag2HgSiTeS3", "space_group": "Cm", "property": "lattice thermal conductivity", "of": {"temperature_K": 300}, "method": {"name": "the phonons' Boltzmann equation with three-phonon, four-phonon and isotope scattering, and wave-like tunnelling between branches, on forces from r²SCAN+rVV10", "program": "The DFT code, phono3py 4.13 and FourPhonon 1.3, with our own scripts for the force constants", "known_error": "In our tests near 300 K, some in PBEsol, crystals that were too anharmonic for this method or had imaginary modes came out at 0.3 to 4 times the measured value."}, "notes": ["Te and S are ordered here on sites with like surroundings, over which a real sample may mix them at random. The conductivity is the ordered model's. Scattering by disorder is left out, so the disordered alloy's may be several times lower, above all where it mixes unlike masses.", "Wavevectors q are in the reciprocal axes of the conventional cell.", "The values leave out spin–orbit coupling.", "The remaining notes are on the crystal's structure and ground state.", "r²SCAN+rVV10 puts Cu's and Ag's filled d levels too high, so such a compound's gap is typically 0.6 to 1.1 eV too narrow, and can close."], "caution": "Some of these results are doubtful; see the notes after them.", "values": {"conductivity_W_per_m_K": null}, "structure": {"cell": {"a": 8.231, "b": 7.89, "c": 7.065, "beta": 124.13}, "sites": [["Ag", "4b", 0, 0.2003, 0], ["Hg", "2a", 0.4474, 0, 0.4881], ["Si", "2a", 0.9356, 0, 0.4558], ["Te", "2a", 0.3026, 0, 0.7521], ["S", "2a", 0.8252, 0, 0.6646], ["S", "4b", 0.3562, 0.2822, 0.2413]], "relaxed_in": "r²SCAN+rVV10", "starting_structure": "a calculated one from the Open Quantum Materials Database"}, "ground_state": {"method": "r²SCAN+rVV10", "program": "dft", "energy_above_hull_meV_per_atom": 68, "magnetic_order": "none"}, "notes_on_the_results": {"notes": ["The conductivity isn't settled, since at 300 K the calculated widths of its phonons are on average 10.8% of their frequencies, and we trust this perturbation theory only up to 8%. Without four-phonon scattering, whose calculated rates are unsure once they are so high, the mean width would be 6.8%. The fitted force constants give no imaginary phonon.", "The solution itself came to 0.32 W/(m K), as a mean over directions. That and the figures below may be far off, and count as no values. In our tests, crystals that were too anharmonic mostly came out at 0.4 to 0.9 times their measured conductivities, but CuI at 4 times. The force constants were fitted to the forces in 178 randomly displaced supercells, with Born charges found by perturbation theory with r²SCAN.", "By direction, the solution came to 0.33 W/(m K) along a, 0.33 along b and 0.31 along c, and its principal values are 0.30, 0.33 and 0.34. The lowest lies 6° from the normal to a and b.", "The heat capacity is 1.60 MJ/(m³ K). In displacements as large as classical thermal motion's, the cubic forces are 23% of the harmonic ones. The strongest bonds set that figure, which says little of a loosely held atom. Over all the modes, most of which carry little heat, the phonons' widths are on average 10.8% of their frequencies, and would be 6.8% without four-phonon scattering. Four-phonon collisions make 41% of the scattering of those that carry the heat.", "Half of the heat is carried by phonons below 22 cm⁻¹, and nine tenths below 150, in a spectrum that reaches 529 and whose widest gap runs from 319 to 414. Half is carried by free paths of over 3.8 nm, in modes that hold 0.62% of the heat capacity. Half is carried by phonons that are faster than 1.2 km/s, and half by those that live longer than 3.2 ps. These medians follow whichever modes still carry the heat, so more scattering can raise them.", "By frequency, in steps of 50 cm⁻¹ from zero, the shares of the heat are 78, 9, 3, 1, 1, 1, 0, 0 and 3%, with 3% above 450. By branch, counted from the lowest at each wavevector, the first 6 carry 29, 14, 10, 19, 5 and 3%, and the other 18 together 21%.", "These are the 8 modes with the largest shares of the heat on this mesh of 1,458 wavevectors, each with its number of equivalent wavevectors, its frequency, speed and lifetime, and their joint share: branch 1 at q = (0, 1/9, 0), ×2, 6 cm⁻¹, 1.2 km/s, 110 ps, 4.5%; branch 4 at q = (1/9, 0, 0), ×2, 21 cm⁻¹, 3.6 km/s, 9.9 ps, 4.1%; branch 1 at q = (1/9, 0, −1/9), ×2, 8 cm⁻¹, 1.6 km/s, 48 ps, 3.6%; branch 4 at q = (1/9, 0, −1/9), ×2, 21 cm⁻¹, 3.0 km/s, 12 ps, 3.4%; branch 1 at q = (1/9, 0, 0), ×2, 6 cm⁻¹, 1.2 km/s, 55 ps, 2.5%; branch 4 at q = (0, 0, 1/9), ×2, 19 cm⁻¹, 2.4 km/s, 13 ps, 2.5%; branch 4 at q = (1/9, 1/9, 0), ×4, 24 cm⁻¹, 2.8 km/s, 6.0 ps, 2.3%; branch 1 at q = (1/9, 1/9, 0), ×4, 10 cm⁻¹, 1.6 km/s, 17 ps, 2.1%. The modes nearest Γ also stand for the longer waves that the mesh misses, so their shares, and those of the lowest frequencies, depend on the mesh. The four-phonon rates are sampled at random, so the lifetime and share of a mode that is scattered mostly that way can be far off.", "It would be 59% higher without four-phonon scattering, 1% higher with one isotope of each element, and the same by relaxation times, which treat every collision as resisting the flow. Tunnelling between modes gives 43% of it, or 0.14 W/(m K), which is left out of the shares of the heat above. Our own correction for the longest sound waves, which phono3py's mesh samples poorly, gives 9% of the conductivity. In grains of 100 nm, whose walls scatter every phonon, it is 0.29 W/(m K), or 91% as much. Of the heat in those grains, tunnelling aside, half is carried below 25 cm⁻¹ and nine tenths below 202, and the lowest three branches carry 49%. With the bulk crystal's tunnelling, the conductivity within such a grain is 0.31 W/(m K) along a, 0.30 along b and 0.28 along c. Tunnelling isn't calculated again for the mean values without four-phonon scattering, with one isotope of each element and in grains, but is held at 0.14 W/(m K).", "By the fitted force constants, the lowest optical mode at Γ is 17 cm⁻¹, moving the atoms mostly along b, with 55% of its kinetic energy on Hg and 31% on Ag; and the lowest mode of the waves that double the cell, at q = (0, 0, 1/2), is 18 cm⁻¹, moving the atoms mostly along b, with 71% of its kinetic energy on Hg and 18% on Ag. Under 40 cm⁻¹ the fit can be off by tens of cm⁻¹, and can hide a weak instability.", "At 300 K its phonons are strongly damped. Heat then also shifts their frequencies, which is left out, and can change the value by a third or more.", "A separate calculation of its harmonic spectrum, by frozen waves, found no imaginary mode at its own wavevectors."]}, "run_times": {"this_property": ["Drawing of randomly displaced supercells: 2 s on 4 vCPUs (AMD EPYC).", "r²SCAN+rVV10 single point, 148 runs: from 7 s (32 atoms, 2×2×2 k-mesh) to 23 s (40 atoms, 12 k-points) on 16 vCPUs, summing to 30 min.", "r²SCAN+rVV10 single point, 34 runs (24 atoms): from 16 s (9 k-points) to 27 s (12 k-points) on 4 vCPUs (AMD EPYC), summing to 13 min.", "r²SCAN DFPT permittivity and Born charges with their ground state (8 atoms, 200 k-points, 600-point k-mesh for the density and further k-points of its own for the field's response): 2.4 min on 16 vCPUs (AMD EPYC).", "phono3py and FourPhonon, phonon Boltzmann transport with three-phonon scattering and randomly sampled four-phonon processes, after a fit of force constants to given forces (8 atoms, 1,458 three-phonon q-points): 7.4 min on 16 vCPUs (AMD EPYC).", "Together these used 12 vCPU-hours."]}}